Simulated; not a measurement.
{"formula": "LiCa2Mn2Si5O14(OH)", "space_group": "P-1", "property": "orbital make-up of the electronic states", "method": {"name": "r²SCAN+U (U = 1.7 eV on Mn), with Löwdin's projections of the states", "program": "our DFT code", "known_error": "In our tests on eleven compounds of Cr to Ni, VASP's U, which acts on other orbitals than our DFT code's, gave the d states 1 to 9 points more of the valence edge, in one made the lowest empty state another band's, and moved the d states' centre up by up to 0.4 eV and the anion's p down by up to 0.6 in the five where those were compared, while another choice of orbitals often changes a share by 10 to 60% of itself."}, "notes": ["Our DFT code projects the states on free atoms' orbitals, made orthogonal by Löwdin's method, and our own script averages over energy, so counts and shares are approximate.", "A shell's centre is the mean energy of the middle 80% of its filled states, over all its element's atoms, and its marks are the means around their 10% and 90% points. Its count includes its share of the bonds, so a formally empty shell has one too.", "What a shell has below the lowest energy that is counted, as in the 2s bands of N, O and F, is left out, so its count can be short.", "Energies are from the valence-band top, and states are counted down to −12 eV. A shell may have gaps between its marks, so its centre is a mean and needn't be a level. Weight in a distant band can pull a mark far out, and the centre too.", "The U lowers the filled states of the shell that it acts on and raises the empty ones, so these figures depend on its size.", "The shares of the highest filled and the lowest empty state are means over any states that are degenerate with them. Those within 0.3 eV can differ, since a flatter band nearby can outweigh that state.", "The empty d shell of Ca is projected on for the shares, and not for the counts.", "The d shell of Ca is wide enough to take in part of the neighbours' states, so its weight in the filled states can be too high.", "The remaining notes are on the crystal's structure and ground state.", "In our tests on oxides of divalent Mn or Ni, the gap in r²SCAN with a U was mostly too narrow, by up to 1.8 eV.", "r²SCAN+U can choose the wrong magnetic order, or give one to a crystal that really has none."], "caution": "Some of these results are doubtful; see the notes after them.", "structure": {"cell": {"a": 6.843, "b": 7.691, "c": 11.761, "alpha": 106.14, "beta": 92, "gamma": 94.71}, "sites": [["Li", "2i", 0.1798, 0.3606, 0.3926], ["Ca", "2i", 0.2178, 0.7646, 0.9767], ["Ca", "2i", 0.3605, 0.1892, 0.5597], ["Mn", "2i", 0.3179, 0.957, 0.2638], ["Mn", "2i", 0.4411, 0.4073, 0.8524], ["H", "2i", 0.0139, 0.0803, 0.379], ["Si", "2i", 0.0754, 0.5347, 0.1791], ["Si", "2i", 0.149, 0.7188, 0.4479], ["Si", "2i", 0.2064, 0.0009, 0.7812], ["Si", "2i", 0.2829, 0.1923, 0.0494], ["Si", "2i", 0.3924, 0.6566, 0.6531], ["O", "2i", 0.0019, -0.0016, 0.2909], ["O", "2i", 0.0479, 0.215, 0.4906], ["O", "2i", 0.0905, 0.557, 0.3234], ["O", "2i", 0.1166, 0.3175, 0.12], ["O", "2i", 0.1406, 0.4573, 0.8734], ["O", "2i", 0.1638, 0.0685, 0.9217], ["O", "2i", 0.245, 0.6734, 0.1516], ["O", "2i", 0.2528, 0.5992, 0.5272], ["O", "2i", 0.2644, 0.7902, 0.7556], ["O", "2i", 0.3064, 0.8782, 0.4341], ["O", "2i", 0.3357, 0.0392, 0.1097], ["O", "2i", 0.3782, 0.1234, 0.7429], ["O", "2i", 0.411, 0.2305, 0.371], ["O", "2i", 0.4321, 0.477, 0.6886], ["O", "2i", 0.4639, 0.3227, 0.0259]], "relaxed_in": "r²SCAN+U (U = 1.7 eV on Mn)", "starting_structure": "a measured one from the Crystallography Open Database"}, "values": {"filled_shells": {"Mn 3d": {"electrons_per_atom": 5.2, "centre_eV": -2.07, "lower_mark_eV": -4.8, "upper_mark_eV": -0.2}, "H 1s": {"electrons_per_atom": 0.4, "centre_eV": -8.34, "lower_mark_eV": -10.0, "upper_mark_eV": -6.1}, "Si 3p": {"electrons_per_atom": 0.9, "centre_eV": -5.96, "lower_mark_eV": -8.6, "upper_mark_eV": -3.3}, "O 2p": {"electrons_per_atom": 5.2, "centre_eV": -4.22, "lower_mark_eV": -7.5, "upper_mark_eV": -2.2}}, "shares_within_0.3_eV_of_the_valence_band_top_percent": {"Mn 3d": 57, "O 2p": 37, "Si 3p": 1, "the rest": 4}, "shares_within_0.3_eV_of_the_conduction_band_bottom_percent": {"O 2p": 3, "Ca 3d": 3, "Si 3p": 1, "Mn 3d": 1, "H 1s": 1, "the rest": 91}, "shares_of_the_highest_filled_state_percent": {"Mn 3d": 56, "O 2p": 38, "Si 3p": 1, "the rest": 4}, "shares_of_the_lowest_empty_state_percent": {"Ca 3d": 3, "O 2p": 1, "H 1s": 1, "Mn 3d": 1, "the rest": 94}}, "ground_state": {"method": "r²SCAN+U", "program": "our DFT code", "energy_above_hull_meV_per_atom": 0, "magnetic_order": "antiferromagnetic", "kind_of_order_is_decided_in_this_method": false}, "notes_on_the_results": {"notes": ["The rest of the states lies in shells that aren't named, such as most elements' outer s, or in no orbital, as between the atoms. At the conduction-band bottom it is so large that the named shells are a poor description. Most metals' empty p shells aren't projected on, so their neighbours' counts and shares take in part of that weight.", "The remaining notes are on the crystal's structure and ground state.", "The magnetic order is undecided, since the lowest states are too close to rank with confidence."]}, "run_times": {"this_property": ["Our DFT code, r²SCAN+U single point with density of states, 2 runs (104 atoms, 3×3×3 k-mesh, 180-point k-mesh for the density of states, spin-polarised): 19 to 21 min each on 16 vCPUs (AMD EPYC).", "Of these, the runs added for the analysis of the shells (methods run: r²SCAN+U) used 5.5 vCPU-hours.", "Of these, the runs added for the analysis of the band edges (methods run: r²SCAN+U) used 5.1 vCPU-hours.", "A calculation may also rest on runs that weren't added for it."]}}